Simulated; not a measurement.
{"formula": "HfSnO4", "space_group": "Cmmm", "property": "lattice thermal conductivity", "of": {"temperature_K": 300}, "method": {"name": "the phonons' Boltzmann equation with three-phonon, four-phonon and isotope scattering, and wave-like tunnelling between branches, on forces from r²SCAN", "program": "The DFT code, phono3py 4.13 and FourPhonon 1.3, with our own scripts for the force constants", "known_error": "In our test of r²SCAN near 300 K on 44 crystals that are bonded in three dimensions, it lay typically 13% above single crystals' measured values and 50% above polycrystals', and one in ten was off by a factor of 2."}, "notes": ["The crystal is taken as perfectly ordered, and any mixing of its elements on one kind of site, as in a solid solution, would usually lower the conductivity, and greatly if their masses differ widely.", "The conductivity is a mean over directions, for the perfect lattice as it is at 0 K, whether or not that survives to this temperature.", "The force constants were fitted to the forces in 156 randomly displaced supercells, with Born charges found by perturbation theory with r²SCAN.", "The strongest bonds set the cubic forces' share, which says little of a loosely held atom.", "The carriers' medians are weighted by the heat that each mode carries, and that of the free path needn't be the product of the other two. These medians follow whichever modes still carry the heat, so more scattering can raise them.", "Branches are counted from the lowest at each wavevector.", "The phonons' mesh has 1,666 wavevectors, and a listed mode's share of the heat is that of all its equivalent wavevectors together. The modes nearest Γ also stand for the longer waves that the mesh misses, so their shares, and those of the lowest frequencies, depend on the mesh.", "Tunnelling between branches is in the conductivity, and is left out of the shares of the heat and of the medians.", "The grains' walls are taken to scatter every phonon. The values by axis within one grain have the bulk crystal's tunnelling.", "Wavevectors q are in the reciprocal axes of the conventional cell.", "The values leave out spin–orbit coupling.", "The remaining notes are on the crystal's structure and ground state.", "The gap in r²SCAN is typically 20 to 30% too narrow, by our tests."], "structure": {"cell": {"a": 6.779, "b": 6.831, "c": 3.201}, "sites": [["Hf", "2a", 0, 0, 0], ["Sn", "2c", 0.5, 0, 0.5], ["O", "4h", 0.1957, 0, 0.5], ["O", "4i", 0, 0.3062, 0]], "relaxed_in": "r²SCAN", "starting_structure": "a calculated one, made by putting other elements into a structure from the Materials Project or the Crystallography Open Database and relaxing it with the learned potential PET-OMat"}, "values": {"conductivity_W_per_m_K": 33, "conductivity_by_axis_W_per_m_K": {"a": 27, "b": 25, "c": 47}, "isotopically_pure_conductivity_W_per_m_K": 34, "conductivity_in_100_nm_grains_W_per_m_K": 18, "conductivity_by_axis_within_one_100_nm_grain_W_per_m_K": {"a": 14, "b": 13, "c": 26}, "frequency_below_which_heat_is_carried_in_100_nm_grains_cm-1": {"50%": 119, "90%": 275}, "percent_of_heat_by_the_lowest_three_branches_in_100_nm_grains": 62, "lattice_thermal_diffusivity_mm2_per_s": 13, "isochoric_heat_capacity_MJ_per_m3_K": 2.54, "heat_carriers": {"median_free_path_nm": 76, "median_speed_km_per_s": 3.5, "median_lifetime_ps": 20, "percent_of_heat_capacity_that_carries_half_the_heat": 2.1}, "frequency_below_which_heat_is_carried_cm-1": {"50%": 87, "90%": 226}, "percent_of_heat_by_frequency_cm-1": {"0 to 50": 21, "50 to 100": 37, "100 to 150": 22, "150 to 200": 8, "200 to 250": 6, "250 to 300": 3, "over 300": 4}, "percent_of_heat_by_branch": {"1": 25, "2": 27, "3": 25, "4": 8, "5": 4, "6": 3, "7 to 18": 8}, "modes_that_carry_the_most_heat": [{"branch": 3, "at": "q = (0, 0, 1/17)", "equivalent_wavevectors": 2, "frequency_cm-1": 46, "speed_km_per_s": 7.4, "lifetime_ps": 160, "percent_of_heat": 2.9}, {"branch": 2, "at": "q = (0, 0, 1/17)", "equivalent_wavevectors": 2, "frequency_cm-1": 22, "speed_km_per_s": 3.5, "lifetime_ps": 500, "percent_of_heat": 2.0}, {"branch": 2, "at": "q = (1/7, 0, 0)", "equivalent_wavevectors": 2, "frequency_cm-1": 25, "speed_km_per_s": 3.5, "lifetime_ps": 390, "percent_of_heat": 1.9}, {"branch": 3, "at": "q = (1/7, 1/7, 1/17)", "equivalent_wavevectors": 8, "frequency_cm-1": 72, "speed_km_per_s": 6.2, "lifetime_ps": 40, "percent_of_heat": 1.8}, {"branch": 1, "at": "q = (1/7, 1/7, 1/17)", "equivalent_wavevectors": 8, "frequency_cm-1": 40, "speed_km_per_s": 3.3, "lifetime_ps": 110, "percent_of_heat": 1.4}, {"branch": 3, "at": "q = (1/7, 0, 1/17)", "equivalent_wavevectors": 4, "frequency_cm-1": 65, "speed_km_per_s": 6.8, "lifetime_ps": 46, "percent_of_heat": 1.4}, {"branch": 1, "at": "q = (0, 1/7, 1/17)", "equivalent_wavevectors": 4, "frequency_cm-1": 27, "speed_km_per_s": 3.1, "lifetime_ps": 220, "percent_of_heat": 1.3}, {"branch": 2, "at": "q = (1/7, 0, 1/17)", "equivalent_wavevectors": 4, "frequency_cm-1": 38, "speed_km_per_s": 4.0, "lifetime_ps": 120, "percent_of_heat": 1.3}], "heat_capacity_weighted_anharmonic_linewidth_percent_of_frequency": 1.0, "cubic_forces_at_classical_thermal_displacements_percent_of_harmonic": 13, "four_phonon_percent_of_heat_carrying_phonons_scattering": 4, "tunnelling_percent_of_conductivity": 1}, "ground_state": {"method": "r²SCAN", "program": "dft", "energy_above_hull_meV_per_atom": 26, "magnetic_order": "none"}, "notes_on_the_results": {"notes": ["The conductivity would be 4% higher without four-phonon scattering, and 1% higher in the relaxation-time approximation.", "Our own correction for the longest sound waves, which phono3py's mesh samples poorly, gives 10% of the conductivity.", "By the fitted force constants, the lowest optical mode at Γ is 121 cm⁻¹, moving the atoms mostly along c, with 49% of its kinetic energy on Sn and 44% on Hf; and the lowest mode of the waves that double the cell, at the zone-boundary point q = (1, 0, 0), is 65 cm⁻¹, moving the atoms mostly along a, with 55% of its kinetic energy on Hf and 37% on Sn.", "A separate calculation of its harmonic spectrum, by frozen waves, found no imaginary mode at its own wavevectors."]}, "run_times": {"this_property": ["Drawing of randomly displaced supercells: 2 s on 4 vCPUs (AMD EPYC).", "r²SCAN single point, 158 runs: from 7 s (18 atoms, 16 k-points) to 21 s (30 atoms, 12 k-points) on 4 vCPUs (AMD EPYC), summing to 35 min.", "r²SCAN single point, 2 runs (30 atoms, 3×3×3 k-mesh): 12 s each on 16 vCPUs (AMD EPYC).", "r²SCAN DFPT permittivity and Born charges with their ground state (6 atoms, 128 k-points, further k-points of its own for the field's response): 17 s on 4 vCPUs (Intel Xeon Platinum 8488C).", "phono3py and FourPhonon, phonon Boltzmann transport with three-phonon scattering and randomly sampled four-phonon processes, after a fit of force constants to given forces (6 atoms, 1,666 three-phonon q-points): 2.3 min on 16 vCPUs (Intel Xeon).", "Together these used 3.1 vCPU-hours."]}}